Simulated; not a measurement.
{"formula": "TlFeOsO6", "space_group": "P312", "property": "band gap", "method": {"name": "HSE06, without phonons or spin–orbit coupling", "program": "dft", "known_error": "In our tests HSE06 and r²SCAN disagreed on which magnets are half-metals, as on Co₂MnSi and Co₂FeSi, and we have no test of one spin's gap against measurement."}, "notes": ["HSE06 exaggerates a metal's splitting of the spins, and can make a half-metal of one that really has no such gap, or no moments.", "The calculation keeps the crystal's symmetry, so it could miss a gap that needs orbitals or charges to order, or atoms to pair.", "Spin–orbit coupling, which is left out, can open a gap in a partly filled 4d or 5d shell.", "An atomic sphere holds only a third to three quarters of a 4d or 5d ion's spin.", "The remaining notes are on the crystal's structure and ground state.", "The magnetic orders were compared without spin–orbit coupling, which is strong on Os, and can change which is lowest.", "r²SCAN+U can choose the wrong magnetic order, or give one to a crystal that really has none."], "caution": "The crystal's structure or ground state is in some doubt; see the notes after the results.", "values": {"band_gap_eV": 0.0, "sizes_of_the_largest_moments_within_atomic_spheres_μB": {"Fe": 3.99, "Os": 0.9}}, "structure": {"cell": {"a": 5.178, "c": 4.699}, "sites": [["Tl", "1a", 0, 0, 0], ["Fe", "1d", "1/3", "2/3", 0.5], ["Os", "1f", "2/3", "1/3", 0.5], ["O", "6l", 0.3749, 0.0125, 0.7244]], "relaxed_in": "r²SCAN+U (U = 2.5 eV on Fe)", "starting_structure": "a calculated one from the Alexandria database"}, "ground_state": {"method": "r²SCAN+U", "program": "dft", "energy_above_hull_meV_per_atom": 92, "band_gap_eV": 0.0, "band_gap_with_spin_orbit_eV": 0.0, "magnetic_order": "ferrimagnetic"}, "notes_on_the_results": {"notes": ["It is a half-metal in HSE06: the majority spin has a gap of 1.25 eV, with the Fermi level about 1.1 eV above the gap's lower edge.", "In r²SCAN+U it isn't a half-metal.", "The remaining notes are on the crystal's structure and ground state.", "The crystal comes out as a metal with its U, which suits insulators: a U favours moments, and an order of charges or orbitals that would open a gap can be missed."]}, "run_times": {"this_property": ["HSE06 single point with band energies, 2 runs (9 atoms, 150 k-points, bands at 6 k-points, spin-polarised): 35 to 44 s each on 16 vCPUs.", "PBEsol+U single point, 6 runs (9 atoms, 3×3×3 k-mesh, spin-polarised): 6 to 9 s each on 4 vCPUs (Intel Xeon), summing to 48 s.", "PBEsol+U search for the lowest filling of the orbitals (9 atoms, 3×3×3 k-mesh, spin-polarised, light settings): 46 s on 4 vCPUs (Intel Xeon).", "Together these used 27 vCPU-minutes."]}}